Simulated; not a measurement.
{"material": "amorphous Dy₂O₃ on 4H-SiC", "family": "amorphous insulators on GaN and silicon carbide", "design": {"channel": "4H-SiC", "host": "Dy", "guest": null, "share": 0.3, "nitrogen": 0}, "what": "one cell of amorphous Dy₂O₃", "formula": "Dy38O57", "method": "Quenched from the melt with the learned potential PET-MAD, which also gave the vibrations, and relaxed with its cell in r²SCAN (our DFT code). The gap with vibrations is from one snapshot, so its difference from the gap at rest is noisy. A gap is at Γ. It passes over one filled level for every 20 anions, and up to as many empty ones that are spread over fewer than ten atoms. The optical permittivity is from r²SCAN in VASP.", "check_against_measurements": {"summary": "Barriers for holes were compared with 18 photoemission values from three groups, mostly of simple oxides on GaN. A change of insulator within one group's values was 0.63 eV off, against 1.03 eV for predicting no change, but among the metal oxides alone it was hardly better than predicting no change. Barriers for electrons failed the same check (1.6 eV off, no better than no change), and oxynitrides, the interface's own dipole and the other properties are unchecked.", "properties": {"barrier for holes": {"bar": "missed, with an error in a change of 0.63 eV, where 0.5 was allowed and predicting no change gives 1.03", "least_change_taken_as_resolved": "0.65 eV"}}, "failed": {"barrier for electrons": "an error in a change of 1.63 eV, against a bar of 0.50 and 1.60 for predicting no change"}}, "known_limit": "Against 12 measured cases on GaN and SiC, ten of this method's conduction edges were within about 0.8 eV, as often high as low. MgO's was about 3 eV too low, and that of an oxide of Al and Ti 1.5 eV too high. So a change in the barrier for electrons between insulators was no better than predicting none. Where our DFT code holds a lanthanide's 4f shell in the core, it uses pslibrary's PAW files with an added f projector. That projector was set by agreement with VASP, so a repeat in VASP isn't wholly independent.", "caveats": ["The learned potential treated Dy as Y. DFT has Dy with its 4f shell in the core, so the edges leave out any 4f levels.", "By our own rule, a cell is partly crystallised if its cations' strongest Bragg peak is over half a perfect crystal's. Glassy ones have 0.15 to 0.4 of it, and some lie between.", "The hybrid's gaps of these glasses can miss those of real films by about 2 eV either way. Silica's is 9.9 eV against a measured 8.9 (Afanas'ev and Stesmans, 2000), and MgO's barriers on GaN are 2.3 eV for holes and 0.1 for electrons, against a measured 1.2 and 2.8 (Supardan and colleagues, 2019)."], "quench_ps": 13.8, "partly_crystallised": true, "density_g_cm3": 8.08, "optical_permittivity_zz": 3.841, "gap_ev": {"r2scan": 3.726, "hse06": 4.71, "dielectric_dependent_pbe0": 5.532, "dielectric_dependent_pbe0_with_vibrations": 5.29}, "cations": {"Dy": {"anions_around": 6.0, "median_bond_angstrom": 2.276}}, "largest_force_left_ev_angstrom": 0.05, "structure_from_learned_potential": {"lattice_angstrom": [[11.406, 0.0, 0.0], [0.0, 11.406, 0.0], [0.0, 0.0, 11.406]], "sites_fractional": [["O", 0.3979, 0.6967, 0.6109], ["Dy", 0.9312, 0.7947, 0.0799], ["O", 0.9167, 0.9717, 0.2278], ["O", 0.0142, 0.2339, 0.7446], ["Dy", 0.1905, 0.4555, 0.1452], ["O", 0.982, 0.7177, 0.2832], ["O", 0.4864, 0.2946, 0.3373], ["O", 0.1477, 0.4411, 0.7769], ["O", 0.5981, 0.5603, 0.0658], ["O", 0.6333, 0.9922, 0.3277], ["O", 0.58, 0.9071, 0.6889], ["O", 0.4623, 0.5396, 0.3194], ["O", 0.6431, 0.393, 0.8629], ["Dy", 0.9237, 0.3074, 0.1164], ["Dy", 0.332, 0.8449, 0.5189], ["Dy", 0.4424, 0.9611, 0.2895], ["O", 0.4182, 0.826, 0.1325], ["Dy", 0.3231, 0.4168, 0.4223], ["O", 0.7498, 0.7793, 0.1768], ["O", 0.4483, 0.0015, 0.4922], ["Dy", 0.1197, 0.1006, 0.634], ["Dy", 0.5983, 0.1791, 0.4449], ["Dy", 0.8367, 0.3621, 0.3982], ["Dy", 0.5646, 0.3791, 0.6812], ["O", 0.7646, 0.126, 0.8223], ["Dy", 0.6971, 0.9433, 0.8493], ["O", 0.3116, 0.5901, 0.0849], ["O", 0.6957, 0.5123, 0.4037], ["O", 0.4927, 0.0828, 0.152], ["O", 0.9825, 0.9967, 0.7336], ["Dy", 0.2678, 0.7432, 0.9702], ["Dy", 0.5974, 0.7495, 0.0732], ["O", 0.811, 0.4504, 0.2149], ["Dy", 0.6407, 0.2258, 0.95], ["O", 0.0553, 0.2029, 0.0013], ["O", 0.7591, 0.0519, 0.5317], ["Dy", 0.0616, 0.3828, 0.607], ["Dy", 0.6402, 0.9006, 0.4985], ["O", 0.2133, 0.5508, 0.3114], ["O", 0.0692, 0.0257, 0.4325], ["O", 0.7936, 0.1756, 0.0553], ["O", 0.1932, 0.5152, 0.546], ["Dy", 0.0878, 0.6387, 0.4312], ["Dy", 0.1866, 0.2783, 0.8767], ["O", 0.9464, 0.503, 0.4784], ["O", 0.5232, 0.0944, 0.8686], ["Dy", 0.3923, 0.2376, 0.1778], ["Dy", 0.1087, 0.9076, 0.2688], ["Dy", 0.3104, 0.5285, 0.7026], ["O", 0.6198, 0.9395, 0.0218], ["O", 0.4436, 0.4672, 0.5629], ["Dy", 0.7296, 0.5667, 0.8786], ["O", 0.1278, 0.707, 0.8452], ["Dy", 0.1482, 0.1859, 0.3553], ["Dy", 0.609, 0.4342, 0.2299], ["O", 0.2629, 0.05, 0.2611], ["Dy", 0.4369, 0.9885, 0.9979], ["O", 0.4772, 0.7818, 0.387], ["Dy", 0.0648, 0.8289, 0.7114], ["Dy", 0.4428, 0.4629, 0.9676], ["O", 0.7206, 0.3166, 0.5612], ["O", 0.6396, 0.592, 0.6816], ["Dy", 0.3485, 0.6786, 0.2587], ["O", 0.2478, 0.3209, 0.2698], ["Dy", 0.8079, 0.6471, 0.301], ["Dy", 0.8882, 0.0846, 0.3862], ["Dy", 0.8248, 0.6066, 0.5933], ["Dy", 0.8272, 0.1877, 0.6527], ["Dy", 0.5477, 0.6134, 0.4827], ["O", 0.9851, 0.2501, 0.2814], ["O", 0.9841, 0.7198, 0.585], ["O", 0.4007, 0.3872, 0.7961], ["O", 0.859, 0.9317, 0.9676], ["Dy", 0.7362, 0.0143, 0.1606], ["O", 0.9515, 0.2328, 0.5131], ["O", 0.1287, 0.8268, 0.0917], ["Dy", 0.0198, 0.5515, 0.8795], ["O", 0.0393, 0.4455, 0.0364], ["O", 0.7279, 0.7333, 0.4705], ["O", 0.3897, 0.6206, 0.8608], ["O", 0.7465, 0.2088, 0.3217], ["Dy", 0.4287, 0.0678, 0.7006], ["O", 0.2994, 0.3383, 0.0302], ["O", 0.6526, 0.7459, 0.8871], ["O", 0.2121, 0.924, 0.64], ["O", 0.5224, 0.2034, 0.6225], ["Dy", 0.9408, 0.0939, 0.903], ["O", 0.2586, 0.1379, 0.7667], ["O", 0.2216, 0.7887, 0.3744], ["Dy", 0.5028, 0.7416, 0.7644], ["O", 0.3828, 0.8639, 0.8682], ["O", 0.1977, 0.2658, 0.5218], ["O", 0.8788, 0.5196, 0.7554], ["O", 0.8798, 0.6455, 0.9745], ["O", 0.5374, 0.3251, 0.0855]]}, "structure_after_r2scan": {"lattice_angstrom": [[11.079, 0.131, 0.568], [0.131, 11.354, 0.165], [0.568, 0.165, 11.612]], "sites_fractional": [["O", 0.4032, 0.7088, 0.6169], ["Dy", 0.957, 0.7984, 0.0793], ["O", 0.9329, 0.9694, 0.1972], ["O", 0.9879, 0.2304, 0.7404], ["Dy", 0.1849, 0.4595, 0.163], ["O", 0.9892, 0.7057, 0.2735], ["O", 0.468, 0.2767, 0.3504], ["O", 0.1391, 0.4366, 0.7879], ["O", 0.5889, 0.575, 0.0124], ["O", 0.6763, 0.9883, 0.3179], ["O", 0.586, 0.9161, 0.6893], ["O", 0.4693, 0.5308, 0.3281], ["O", 0.6223, 0.3755, 0.8641], ["Dy", 0.9154, 0.3165, 0.1154], ["Dy", 0.3328, 0.848, 0.5122], ["Dy", 0.4867, 0.9496, 0.2833], ["O", 0.4715, 0.8131, 0.1411], ["Dy", 0.3178, 0.4137, 0.4309], ["O", 0.7637, 0.7858, 0.1717], ["O", 0.4611, 0.9966, 0.4725], ["Dy", 0.1256, 0.1148, 0.6491], ["Dy", 0.5808, 0.1752, 0.4643], ["Dy", 0.8336, 0.3677, 0.4102], ["Dy", 0.5514, 0.3629, 0.6904], ["O", 0.7437, 0.1276, 0.8213], ["Dy", 0.7415, 0.9311, 0.8143], ["O", 0.3119, 0.592, 0.0889], ["O", 0.6938, 0.5065, 0.4108], ["O", 0.5463, 0.0823, 0.1385], ["O", 0.9444, 0.9958, 0.725], ["Dy", 0.2682, 0.7358, 0.9622], ["Dy", 0.6572, 0.7429, 0.0341], ["O", 0.8072, 0.4606, 0.2142], ["Dy", 0.6204, 0.2073, 0.9657], ["O", 0.0473, 0.2202, 0.9918], ["O", 0.7615, 0.0494, 0.5179], ["Dy", 0.0414, 0.4012, 0.6313], ["Dy", 0.6455, 0.9008, 0.4978], ["O", 0.2208, 0.551, 0.3212], ["O", 0.0533, 0.0347, 0.3958], ["O", 0.7964, 0.1774, 0.0473], ["O", 0.1843, 0.5284, 0.5571], ["Dy", 0.0876, 0.6509, 0.43], ["Dy", 0.213, 0.2858, 0.8907], ["O", 0.9402, 0.5165, 0.4815], ["O", 0.4533, 0.1261, 0.9135], ["Dy", 0.3892, 0.2239, 0.1846], ["Dy", 0.1345, 0.925, 0.253], ["Dy", 0.3034, 0.532, 0.7053], ["O", 0.6322, 0.9353, 0.9794], ["O", 0.4366, 0.4583, 0.5701], ["Dy", 0.7193, 0.5432, 0.8587], ["O", 0.108, 0.7173, 0.8671], ["Dy", 0.1105, 0.2123, 0.3863], ["Dy", 0.6123, 0.4001, 0.256], ["O", 0.3097, 0.0312, 0.21], ["Dy", 0.4317, 0.9715, 0.0293], ["O", 0.4868, 0.7749, 0.3856], ["Dy", 0.0512, 0.8346, 0.7212], ["Dy", 0.4417, 0.4622, 0.9711], ["O", 0.7073, 0.2998, 0.5648], ["O", 0.632, 0.5723, 0.6848], ["Dy", 0.3691, 0.6742, 0.2535], ["O", 0.24, 0.3177, 0.2842], ["Dy", 0.8071, 0.644, 0.2958], ["Dy", 0.8644, 0.0806, 0.3443], ["Dy", 0.8226, 0.622, 0.5991], ["Dy", 0.8249, 0.1703, 0.6438], ["Dy", 0.5439, 0.6082, 0.4859], ["O", 0.9686, 0.2572, 0.2776], ["O", 0.9818, 0.7347, 0.5941], ["O", 0.3797, 0.3856, 0.8087], ["O", 0.8783, 0.9299, 0.9611], ["Dy", 0.7446, 0.9966, 0.1237], ["O", 0.9567, 0.2564, 0.514], ["O", 0.1531, 0.838, 0.0875], ["Dy", 0.0085, 0.5541, 0.8933], ["O", 0.0408, 0.4618, 0.0516], ["O", 0.7265, 0.7281, 0.4723], ["O", 0.3844, 0.6178, 0.8506], ["O", 0.7235, 0.2399, 0.3271], ["Dy", 0.4199, 0.0519, 0.7514], ["O", 0.2968, 0.3369, 0.0503], ["O", 0.6929, 0.7418, 0.8328], ["O", 0.2022, 0.9283, 0.6401], ["O", 0.5001, 0.1872, 0.6429], ["Dy", 0.9332, 0.1164, 0.9001], ["O", 0.2348, 0.128, 0.7841], ["O", 0.2302, 0.7972, 0.3674], ["Dy", 0.5134, 0.7412, 0.7617], ["O", 0.3921, 0.8702, 0.8771], ["O", 0.1947, 0.2708, 0.5401], ["O", 0.8945, 0.5117, 0.7482], ["O", 0.8504, 0.6473, 0.978], ["O", 0.536, 0.3348, 0.1019]]}, "run_times": ["r²SCAN and HSE06 on the channel's crystal in our DFT code (8 atoms): 8 s on 16 vCPUs (Intel Xeon).", "melt, quench and vibrations of the glass with PET-MAD, 6 runs (95 atoms): 777 to 1,627 s each on 4 vCPUs (Intel Xeon).", "r²SCAN relaxation of the glass in our DFT code, 6 runs (95 atoms): 201 to 545 s each on 16 vCPUs (AMD EPYC, Intel Xeon).", "levels of the glass in our DFT code, once with HSE06 and twice with dielectric-dependent PBE0, 6 runs (95 atoms): 200 to 329 s each on 16 vCPUs (AMD EPYC).", "melt and quench of the insulator on the channel with PET-MAD, 10 runs (270 atoms): 883 to 2,209 s each on 16 vCPUs (AMD EPYC, Intel Xeon).", "r²SCAN relaxation of the stack in our DFT code, 10 runs (366 atoms): 248 to 1,068 s each on 16 vCPUs (AMD EPYC, Intel Xeon)."]}